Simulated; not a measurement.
{"formula": "C24H20N4", "space_group": "I-42m", "property": "spin–orbit splittings at the band edges", "method": {"name": "r²SCAN with spin–orbit coupling", "program": "dft", "known_error": "In our tests on 11 semiconductors with no atom heavier than tellurium, r²SCAN's split-off energies were typically 5% under the measured ones (in Carrier and Wei, arXiv:cond-mat/0403409), while its gaps are usually too narrow, and its spin splittings have had only one test against measurement (Sakano et al., arXiv:1205.3005)."}, "notes": ["The bands, and so the gap, were made self-consistent with spin–orbit coupling, with no atom moved.", "Coordinates of k are in the reciprocal axes of the conventional cell.", "The remaining notes are on the crystal's structure and ground state.", "In a crystal of molecules, the gap in r²SCAN+rVV10 was typically 35 to 45% narrower than by G₀W₀ in our tests."], "values": {"r²SCAN_gap_without_the_coupling_eV": 2.86, "r²SCAN_gap_with_the_coupling_eV": 2.86, "valence_top_at": "near k = (0.5, 0, 0)", "conduction_bottom_at": "zone-boundary point k = (0.5, 0.5, 0)", "valence_spin_splitting_meV": 0, "conduction_spin_splitting_meV": 0, "conduction_spin_splitting_coefficient_α_eV_Å": "under 0.05"}, "structure": {"cell": {"a": 7.122, "c": 17.276}, "sites": [["C", "8f", 0.2462, 0, 0], ["C", "8i", 0.0699, 0.0699, 0.3963], ["C", "8i", 0.0707, 0.0707, 0.1159], ["C", "8i", 0.071, 0.071, 0.2561], ["C", "8i", 0.1391, 0.1391, 0.3278], ["C", "8i", 0.1393, 0.1393, 0.1846], ["H", "8i", 0.1223, 0.1223, 0.4511], ["H", "8i", 0.2469, 0.2469, 0.1835], ["H", "8i", 0.2469, 0.2469, 0.3273], ["H", "16j", 0.0722, 0.336, 0.9582], ["N", "8i", 0.1408, 0.1408, 0.0439]], "relaxed_in": "r²SCAN+rVV10", "starting_structure": "a measured one from the Crystallography Open Database"}, "ground_state": {"method": "r²SCAN+rVV10", "program": "dft", "energy_above_hull_meV_per_atom": 202, "magnetic_order": "none"}, "notes_on_the_results": {"notes": ["Without the coupling, neither edge is a threefold level that lies clear of the other bands, so no split-off energy is given.", "Spins at the valence edge: the band's two branches lie within 1 meV of each other. The edge lies 0.182 Å⁻¹ from the zone-boundary point k = (0.5, 0, 0.5), where time reversal makes them meet, and 1.9 meV higher than the band there. That is more than the splitting, so the edge has been moved by something else, and no linear coefficient describes it.", "Spins at the conduction edge: the band's two branches lie within 1 meV of each other. Near the zone-boundary point k = (0.5, 0.5, 0) they have no splitting that is linear in k, or one with a coefficient under 0.05 eV Å."]}, "run_times": {"this_property": ["r²SCAN single point (48 atoms, 32 k-points): 13 s on 4 vCPUs (AMD EPYC).", "r²SCAN single point (48 atoms, 147 k-points): 13 s on 16 vCPUs (AMD EPYC).", "r²SCAN single point with band energies, 2 runs (48 atoms, 32 k-points): 12 s (bands at 19 k-points) and 17 s (bands at 41 k-points) on 16 vCPUs (AMD EPYC).", "r²SCAN+SOC single point with band energies (48 atoms, 32 k-points, with a search for the band edges over many further k-points): 54 s on 16 vCPUs (AMD EPYC).", "Together these used 26 vCPU-minutes."]}}